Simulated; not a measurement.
{"formula": "VCrPt2", "space_group": "Cmmm", "property": "magnetocrystalline anisotropy and orbital moments", "method": {"name": "r²SCAN with spin–orbit coupling, in the projected form, by second variation, summed by tetrahedra", "program": "dft", "known_error": "On 20 ferromagnetic metals in our tests, given their measured structures and orders, it had the measured easy direction for 16 and the anisotropy constant within a factor of two for 10, but another order can reverse its sign. r²SCAN has no unique form for spins that can tilt. On 60 random magnets with small cells, in the DFT code but with smearing, older PAW data and coarser k-meshes, the spin–orbit part in its multicollinear form, which we trust less, differed from the projected form's by a median of 21%, and had the other sign for 6. In the projected form, second variation came within 10% of self-consistent runs for 56 of the 58 of those that had both."}, "notes": ["In the calculated order, spins are opposed in all of the Cr–Cr pairs at 2.73 Å and in all of the Cr–V pairs at 2.73 Å. The real crystal's pattern can be another.", "With so heavy an element, second variation can be a third off a self-consistent result.", "The anisotropy is for 0 K, and includes the dipolar energy. We haven't tested the orbital moments against measurements.", "The remaining notes are on the crystal's structure and ground state.", "r²SCAN puts the magnetic metals Cr, Fe and Co too low in energy beside many of their compounds, so one that has been made can seem unstable, most of all where that element is among its competing phases.", "r²SCAN can give a metal moments that are too large, or that the real one lacks, and can choose the wrong order."], "structure": {"cell": {"a": 5.461, "b": 7.689, "c": 2.73}, "sites": [["V", "2a", 0, 0, 0], ["Cr", "2b", 0.5, 0, 0], ["Pt", "4f", 0.25, 0.25, 0.5]], "relaxed_in": "r²SCAN", "starting_structure": "a calculated one from the Alexandria database"}, "values": {"anisotropy_constant_MJ_per_m3": 0.078, "anisotropy_energy_meV_per_magnetic_atom": 0.014, "hard_axis": "b", "direction_is_clear_of_the_k_point_error": false, "orbital_moments_μB": {"spins along c": {"V": 0.015, "Cr": 0.034}, "spins along a": {"V": 0.01, "Cr": 0.04}}}, "ground_state": {"method": "r²SCAN", "program": "dft", "energy_above_hull_meV_per_atom": 52, "magnetic_order": "antiferromagnetic"}, "notes_on_the_results": {"notes": ["Spin–orbit coupling is added to the collinear state by second variation. In r²SCAN the spin moments within atomic spheres are V ±1.56, Cr ±2.94 μB. The magnetic atoms are taken to be those of V and Cr.", "The easiest direction comes out as c. Spins along a cost 0.014 meV per magnetic atom more, and along b, the hardest, 1.278. The barrier between the first two is K = 0.08 MJ/m³, to within about 0.10 from the k-points and how they are summed. K is too near its error, so which direction is easier isn't settled.", "In meV per magnetic atom, the energy along a less that along c is made of +0.058 from spin–orbit coupling in second variation with smearing, −0.037 from removing the smearing and −0.006 from the dipolar fields between the atoms (without a sample's shape). Half the change in each element's spin–orbit energy is V +0.031, Cr −0.018, Pt +0.063. That splits what two elements cause together equally between them, and would add up to the first part if second order were exact. The shares leave out what removing the smearing adds, so they are at best a rough guide to which element causes the anisotropy.", "Orbital moments are means over a site's atoms, projected on orthogonalised (Löwdin) atomic orbitals, in second variation, and positive where parallel to the atom's spin.", "The dipolar part is summed over the spin density of the run without spin–orbit coupling. It leaves out each atom's field on itself, taking an atom to be all the points that lie nearest to it.", "In its projected form, r²SCAN sees the spin density only along the direction that is being tested, so a tilt of the spins away from that direction has no exchange field.", "The finest k-mesh has 9,261 points. The directions' energies are summed on it by tetrahedra, which have no smearing but converge more slowly with the k-mesh. The density, the spin and orbital moments and the elements' shares have a Gaussian smearing of 0.1 eV. The PAW data and the cutoff, of 627 eV, are the defaults of the DFT code."]}, "run_times": {"this_property": ["r²SCAN single point (8 atoms, 7×7×7 k-mesh, spin-polarised): 74 s on 4 vCPUs (Intel Xeon).", "NumPy and SciPy, dipolar sum over the spin density: 8 s on 4 vCPUs (Intel Xeon).", "r²SCAN single point with force-theorem magnetic anisotropy, continued from the converged state, 2 runs (8 atoms, 7×7×7 k-mesh, spin-polarised): 10 min (14×14×14 k-mesh for the non-self-consistent bands) and 25 min (21×21×21 k-mesh for the non-self-consistent bands) on 4 vCPUs (Intel Xeon).", "Together these used 2.4 vCPU-hours."]}}